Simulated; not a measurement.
{"formula": "C2H6MnO6P2", "space_group": "P-1", "property": "effective masses", "method": {"name": "r²SCAN+rVV10 without spin–orbit coupling or phonons, as the bare bands' conductivity masses, averaged over each edge's carriers at 300 K", "program": "The DFT code and BoltzTraP2 26.3.1", "known_error": "We have no test on magnets or on bands as narrow as its electrons' and holes', whose masses depend strongly on the functional, and whose real carriers often hop as small polarons."}, "notes": ["A carrier's mass is the harmonic mean over directions.", "The distance to the next band is the least at one k-point, among the states within 0.1 eV of the edge.", "A density-of-states mass is that of one band with both spins which would hold as many carriers.", "The moments are held in their order, which a real crystal may have lost at 300 K. Another order, even of nearly the same energy, can halve or double a heavy mass.", "Values are capped at 50 mₑ. A heavier mass is only rough, and the interpolation's noise can make it far too light.", "Coordinates of k are in the reciprocal axes of the conventional cell.", "The remaining notes are on the crystal's structure and ground state.", "Without a U, the gap in r²SCAN+rVV10 of a compound with moments on an open d shell can be several times too narrow.", "r²SCAN+rVV10 can choose the wrong magnetic order, or give one to a crystal that really has none."], "caution": "Some of these results are doubtful; see the notes after them.", "values": {"electron_mass_mₑ": 10, "electron_masses_by_direction_mₑ": {"at 4° from [1−10]": 3.6, "at 16° from [110]": "over 50", "at 6° from the normal to the ab plane": "over 50"}, "electron_density_of_states_mass_mₑ": 9.5, "effective_density_of_conduction_states_at_300_K_per_cm3": 7.3e+20, "conduction_bottom_at": "near k = (0.25, 0.31, −0.18)", "distance_to_the_next_conduction_band_of_its_spin_eV": 0.01, "distance_to_the_conduction_bottom_of_the_other_spin_eV": 0.1, "hole_mass_mₑ": 5.7, "hole_masses_by_direction_mₑ": {"at 7° from [1−10]": 2.8, "at 10° from [101]": 7.7, "at 20° from [11−1]": 26}, "hole_density_of_states_mass_mₑ": 4.5, "effective_density_of_valence_states_at_300_K_per_cm3": 2.4e+20, "valence_top_at": "near k = (0.37, −0.13, 0.61)", "distance_to_the_next_valence_band_of_its_spin_eV": 0.27, "distance_to_the_valence_top_of_the_other_spin_eV": 2.42}, "structure": {"cell": {"a": 5.456, "b": 7.652, "c": 8.038, "alpha": 83.28, "beta": 75.62, "gamma": 80.56}, "sites": [["Mn", "2i", 0.2024, 0.2969, 0.4927], ["H", "2i", 0.0278, 0.8511, 0.7262], ["H", "2i", 0.1822, 0.3319, 0.9415], ["H", "2i", 0.2572, 0.4998, 0.0473], ["H", "2i", 0.2164, 0.9824, 0.0215], ["H", "2i", 0.2905, 0.6396, 0.3231], ["H", "2i", 0.4647, 0.8053, -0.0035], ["C", "2i", 0.1426, 0.4737, 0.9612], ["C", "2i", 0.4061, 0.9367, 0.0457], ["P", "2i", 0.2437, 0.588, 0.7525], ["P", "2i", 0.3664, 0.9111, 0.2758], ["O", "2i", 0.0916, 0.537, 0.6347], ["O", "2i", 0.1756, 0.7924, 0.7757], ["O", "2i", 0.1836, 0.7603, 0.333], ["O", "2i", 0.2145, 0.0809, 0.3486], ["O", "2i", 0.3854, 0.1563, 0.6745], ["O", "2i", 0.4667, 0.4503, 0.3085]], "relaxed_in": "r²SCAN+rVV10", "starting_structure": "a measured one from the Crystallography Open Database"}, "ground_state": {"method": "r²SCAN+rVV10", "program": "dft", "energy_above_hull_meV_per_atom": 34, "magnetic_order": "ferromagnetic", "kind_of_order_is_decided_in_this_method": false}, "notes_on_the_results": {"notes": ["Electrons, whose edge lies at a point near k = (0.25, 0.31, −0.18): 3.63 mₑ at 4° from [1−10], 52 at 16° from [110] and 180 at 6° from the normal to the ab plane, with a harmonic mean of 9.99. Their density-of-states mass, that of one band with both spins which would hold as many carriers as all their valleys do, is 9.49 mₑ. At the edge's own wavevector, the next band of its spin lies 0.14 eV higher. Among the states within 0.1 eV of the edge, that vertical distance falls to about 0.01 eV. The other spin's edge lies about 0.10 eV higher.", "HSE06 puts the conduction bottom at Γ, so the electrons' masses may differ from these.", "The remaining notes are on the crystal's structure and ground state.", "The magnetic order is undecided, since the lowest states are too close to rank with confidence.", "The gap depends on the order: in r²SCAN+rVV10 and on the same k-points, another state, with opposed spins and no net moment, has a gap that is 0.14 eV wider."]}, "run_times": {"this_property": ["r²SCAN+rVV10 single point with band energies, 6 runs (34 atoms, 144 k-points, spin-polarised): from 29 s (bands at 2 k-points) to 66 s (bands at 320 k-points) on 16 vCPUs (AMD EPYC), summing to 5.1 min.", "BoltzTraP2, band interpolation and Boltzmann transport (34 atoms, 11 bands, 449 irreducible k-points): 10 s on 4 vCPUs (AMD EPYC).", "Together these used 83 vCPU-minutes."]}}